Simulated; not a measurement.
{"formula": "ThNbC2", "space_group": "Pnma", "property": "Bader charges", "method": {"name": "r²SCAN, with Bader's analysis of the density", "program": "our DFT code", "known_error": "In our tests on over 100 crystals, our DFT code's and VASP's mean charges of an element differed by 0.01 e in the median, and by about 0.3 e at most, in perchlorates, where our DFT code's match a calculation with all the electrons."}, "notes": ["A Bader charge is not an oxidation state: in a salt it's usually smaller, and in an alloy it also counts how the atoms share the space.", "Our own script averages the atoms' charges, and gives any maximum of the density on a bond between two like atoms of a non-metal or metalloid to those atoms.", "Electrons between the atoms, as in an electride, count as an atom's unless the density has a maximum there.", "The values leave out spin–orbit coupling."], "values": {"mean_charges_e": {"Th": 2.02, "Nb": 1.71, "C": -1.87}, "mean_basin_volumes_Å3": {"Th": 19.3, "Nb": 12.6, "C": 14.2}}, "structure": {"cell": {"a": 6.001, "b": 3.531, "c": 11.385}, "sites": [["Th", "4c", 0.0822, 0.25, 0.1415], ["Nb", "4c", 0.4153, 0.25, 0.8939], ["C", "4c", 0.165, 0.25, 0.7532], ["C", "4c", 0.2166, 0.25, 0.4831]], "relaxed_in": "r²SCAN", "starting_structure": "a calculated one, made by putting other elements into a structure from the Materials Project or the Crystallography Open Database and relaxing it with the learned potential PET-OMat"}, "ground_state": {"method": "r²SCAN", "program": "our DFT code", "energy_above_hull_meV_per_atom": 0, "magnetic_order": "none"}, "run_times": {"this_property": ["Our DFT code, r²SCAN single point with Bader charges (16 atoms, 360 k-points): 21 s on 16 vCPUs (Intel Xeon)."]}}